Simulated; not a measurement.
{"formula": "Zr2Ni", "space_group": "I4/mcm", "property": "the elastic constants, and the bulk, shear and Young's moduli", "method": {"name": "small strains, starting from the crystal as relaxed in vdW-DF3-opt2", "program": "VASP 6.6.1", "run_in": "vdW-DF3-opt2", "as_run": ["VASP strained the relaxed crystal, in vdW-DF3-opt2."], "in_general": "The cell is strained slightly along each independent direction, its atoms are relaxed, and the elastic constants are read from the stresses, in the ground state's own method and magnetic order. The moduli are Hill's means for a dense polycrystal at 0 K. They say how a perfect crystal gives at first, and nothing of when it yields or breaks. Our DFT code, VASP or ABINIT gives the forces and stresses, and our own scripts fit the constants to them. Outside our DFT code they also relax the atoms, and they correct VASP's stress for its cutoff."}, "notes": ["VASP strained the relaxed crystal, in vdW-DF3-opt2."], "values": {"bulk_modulus_in_GPa": 127, "shear_modulus_in_GPa": 22, "Young's_modulus_in_GPa": 63}, "structure": {"cell": {"a": 6.454, "c": 5.175}, "sites": [["Zr", "8h", 0.1624, 0.6624, 0], ["Ni", "4a", 0, 0, 0.25]], "relaxed_in": "vdW-DF3-opt2", "starting_structure": "a measured one from the Crystallography Open Database"}, "notes_on_the_results": {"notes": ["Elastic constants in GPa (atoms relaxed under strains of about 2%, x along a and y in the plane of a and b): C₁₁ = 172, C₁₂ = 130, C₁₃ = 94.1, C₃₃ = 168, C₄₄ = 26.2, C₆₆ = 8.6.", "A polycrystal, by Hill's mean: bulk modulus 127 GPa, shear modulus 22.1 GPa, Young's modulus 62.7 GPa, Poisson's ratio 0.42."]}, "run_times": {"this_calculation": ["The learned potential PET-OMat, finite-difference Hessian to precondition DFT's relaxation, 4 runs (6 atoms): 9 s each on 4 vCPUs (AMD EPYC), summing to 36 s.", "VASP, vdW-DF3-opt2 relaxation in a fixed cell for the elastic constants, 4 runs (6 atoms, 13×13×13 k-mesh): from 13 min to 22 min (both of those: 3 steps) on 16 vCPUs, summing to 63 min.", "Together these used 17 vCPU-hours."]}}